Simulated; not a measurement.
{"formula": "CrAsTe4", "space_group": "P2/m", "property": "magnetic ground state among collinear orders", "method": {"name": "r²SCAN+rVV10", "program": "dft", "known_error": "On metals of V to Ni other than oxides and halides in our tests, it told rightly whether a magnet has a net moment or is an antiferromagnet in 82 of 96, made strong magnets' net moments 14% too large on average, and gave moments to 13 of 22 that have no magnetic order. Its competing phases and elements may have used any of our builds. Put on one zero, their energies agreed within 0.13 meV per atom in nine of ten, but about one magnetic run in fifty ended in another state."}, "notes": ["The moments are spins alone, and a site's is that within a sphere whose radius is about 0.4 of its atom's shortest bond.", "A label such as Te1 counts that element's sites, in the structure's order.", "The values with spin–orbit coupling rest on a further run, with no atom moved and the spins started along c. All the others leave it out.", "Plain r²SCAN's moments in the antiferromagnetic metals that we tested were about right where the measured ones are large, but 1 to 2 μB too high where those are about 2 μB or less. Plain r²SCAN also gives moments, small or large, to many metals that have no magnetic order."], "caution": "Some of these results are doubtful; see the notes after them.", "values": {"magnetic_order": "antiferromagnetic", "kind_of_order_is_decided_in_this_method": true, "net_moment_μB_per_formula_unit": 0.0, "site_moments_μB": {"Cr": [2.98, -2.98], "As": [0.08, -0.08], "Te1": [0.11, -0.11], "Te2": [0.17, -0.17]}, "with_spin_orbit": {"sizes_of_spin_moments_μB": {"Cr": 2.98, "Te": 0.13}}, "without_it_on_the_same_k_points": {"sizes_of_spin_moments_μB": {"Cr": 2.98, "Te": 0.14}}, "list_of_orders": [{"order": "the ground state's order (spins opposed in none of the Cr–Cr pairs at 3.91 Å, all at 5.81 Å and none at 7.13 Å)", "energy_meV_per_magnetic_atom": -64}, {"order": "parallel spins", "energy_meV_per_magnetic_atom": 0}, {"order": "spins opposed in none of the Cr–Cr pairs at 3.91 Å, none at 5.81 Å and all at 7.13 Å", "energy_meV_per_magnetic_atom": 39}, {"order": "spins opposed in none of the Cr–Cr pairs at 3.91 Å, all at 5.81 Å and all at 7.13 Å", "energy_meV_per_magnetic_atom": 41}, {"order": "spins opposed in all of the Cr–Cr pairs at 3.91 Å, none at 5.81 Å and none at 7.13 Å", "energy_meV_per_magnetic_atom": 67}]}, "structure": {"cell": {"a": 5.806, "b": 3.914, "c": 7.13, "beta": 94.77}, "sites": [["Cr", "1a", 0, 0, 0], ["As", "1f", 0, 0.5, 0.5], ["Te", "2m", 0.2663, 0, 0.3247], ["Te", "2n", 0.2638, 0.5, 0.8593]], "relaxed_in": "r²SCAN+rVV10", "starting_structure": "a calculated one from the Alexandria database"}, "ground_state": {"method": "r²SCAN+rVV10", "program": "dft", "energy_above_hull_meV_per_atom": 53}, "notes_on_the_results": {"notes": ["By their coarse meshes of k-points, the list's energies can be several meV off.", "Spins are parallel out to 3.91 Å, and opposed in all of the Cr–Cr pairs at 5.81 Å and in all at 7.00 Å. The spins form alternating (100) layers, 5.8 Å apart.", "This is the lowest state found from 16 collinear starts. The list's distances and energies, per Cr, are from rougher runs with fewer k-points, on one structure close to the final one. With the two compared states relaxed and with the full k-points, this state lies 44 meV per Cr below parallel spins. The list leaves out further states, from +84 up."]}}